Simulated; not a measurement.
{"formula": "CsNaZn3O4", "space_group": "Cm", "property": "Bader charges", "method": {"name": "r²SCAN, with Bader's analysis of the density", "program": "our DFT code", "known_error": "In our tests on over 100 crystals, our DFT code's and VASP's mean charges of an element differed by 0.01 e in the median, and by about 0.3 e at most, in perchlorates, where our DFT code's match a calculation with all the electrons."}, "notes": ["Sites are numbered by element in the order of the structure's list, and are given only where an element's atoms differ by 0.05 e or more.", "A Bader charge is not an oxidation state: in a salt it's usually smaller, and in an alloy it also counts how the atoms share the space.", "Our own script averages the atoms' charges, and gives any maximum of the density on a bond between two like atoms of a non-metal or metalloid to those atoms.", "The remaining notes are on the crystal's structure and ground state.", "The gap of an oxide of Zn, Cd, In or tetravalent Sn in r²SCAN is often half the real one."], "values": {"mean_charges_e": {"Cs": 0.79, "Na": 0.85, "Zn": 1.23, "O": -1.34}, "charges_of_unlike_sites_e": {"O1": -1.31, "O2": -1.31, "O3": -1.33, "O4": -1.39}, "mean_basin_volumes_Å3": {"Cs": 27.7, "Na": 8.2, "Zn": 11.2, "O": 14.5}}, "structure": {"cell": {"a": 11.921, "b": 3.505, "c": 8.35, "beta": 133}, "sites": [["Cs", "2a", 0, 0, 0], ["Na", "2a", 0.3869, 0, 0.5591], ["Zn", "2a", 0.1965, 0, 0.8356], ["Zn", "2a", 0.6383, 0, 0.4526], ["Zn", "2a", 0.8228, 0, 0.2083], ["O", "2a", 0.2053, 0, 0.6139], ["O", "2a", 0.4071, 0, 0.2081], ["O", "2a", 0.6434, 0, 0.872], ["O", "2a", 0.7517, 0, 0.3561]], "relaxed_in": "r²SCAN", "starting_structure": "a calculated one, made by putting other elements into a structure from the Materials Project or the Crystallography Open Database and relaxing it with the learned potential PET-OMat"}, "ground_state": {"method": "r²SCAN", "program": "our DFT code", "energy_above_hull_meV_per_atom": 20, "magnetic_order": "none"}, "run_times": {"this_property": ["Our DFT code, r²SCAN single point with Bader charges (9 atoms, 375 k-points): 63 s on 4 vCPUs (Intel Xeon)."]}}